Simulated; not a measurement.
{"material": "amorphous SiO₂/largely crystalline HfO₂ with an oxide layer of 50% B and 50% Ce", "family": "dipole layers between amorphous silica and largely crystalline hafnia", "design": {"dopant": "B", "codopant": "Ce", "share": 50}, "added_cations_1e14_per_cm2": {"B": 3.63, "Ce": 3.63}, "method": "Learned potentials made this structure. NEP89 quenched the two films, and PET-MAD relaxed them, and then, with every mass set to 25 u, melted the middle of the stack at 5000 K, held it at 3200 K for 4.5 ps, cooled it to 1400 K in 9 ps and then to 100 K, and relaxed it. r²SCAN at 500 eV (PAW, Γ point, dipole correction) then relaxed it for up to 12 steps, towards 0.12 eV/Å. Atoms tagged 0 stayed where the potentials put them, and those tagged 2 moved as one body. The undoped stacks' and crystalline oxides' values were calculated beforehand in the DFT code, with the same PAW files. A threshold shift is the vacuum step of a blank, which is the same stack with a layer of HfO₂, less this stack's.", "check_against_measurements": "This method missed its check: for six elements, differences between mean shifts were 0.32 V off, where 0.25 was allowed and predicting no change gives 0.44. That supports a large change's direction, and not its size. The other quantities are unchecked. No measured shift was compared for B. No measured shift was compared for Ce.", "limits": "There is no silicon channel, gate metal or fixed charge, and the layer was put at the interface by hand. The potentials have no explicit long-range electrostatics. PET-MAD's energies favour large dipoles more than r²SCAN's do, so it probably exaggerates differences between layers. The slab's free faces can set its gap. The melt's height is fixed by an assumed volume for each oxide, which the added thickness mostly repeats.", "note": "This is one small glass. Its step scatters from glass to glass by 0.6 to 1.2 V, depending on the layer, so only the mean of many is a prediction. A state's shares are as the DFT code divides it among the atoms, and another division would give other shares.", "zero_of_the_shifts": "The blank only adds HfO₂ to HfO₂, which should shift nothing, yet its vacuum step lies 0.26 ± 0.05 V from that of the stack with no layer, for an unknown cause. So the zero of these shifts is unsure by about that much, and those from the blank were mostly more negative than the measured ones.", "threshold_shift_of_all_cells_V": {"mean": -0.518, "standard_error": 0.064, "cells": 124, "mean_from_the_stack_with_no_layer": -0.257}, "r2SCAN": {"vacuum_step_hafnia_less_silica_eV": -1.433, "slab_gap_eV": 1.271, "highest_filled_state_shares": {"Si": 0.0, "O": 0.95, "Hf": 0.05, "Ce": 0.01, "B": 0.0}, "lowest_empty_state_shares": {"Si": 0.0, "O": 0.04, "Hf": 0.0, "Ce": 0.95, "B": 0.0}, "threshold_shift_V": -0.969, "largest_force_left_eV_per_angstrom": 0.109, "dopants": {"B": {"effective_coordination_number": 2.99, "oxygen_bond_angstrom": 1.372, "share_of_its_oxygens_on_Si": 0.27, "share_of_its_oxygens_on_Hf": 0.45}, "Ce": {"effective_coordination_number": 5.4, "oxygen_bond_angstrom": 2.251, "share_of_its_oxygens_on_Si": 0.37, "share_of_its_oxygens_on_Hf": 0.58}}, "Si_O_Si_bridges": 42, "oxygens_on_one_Si": 12, "O_O_bonds": 0}, "structure_from_the_learned_potentials": {"cell_angstrom": [10.5, 10.5, 29.0], "elements": "Si O O O O O Si Si Si O O Si O O O O Si O Si O O Si Si O O O Si O O Si O O Si Si O Si O Si O O Si Si Si O O O O O Si O O O O O O O O O Si O O O Si O Si O Si O O O Si O Hf Hf Hf O O O O O O O O O O O O Hf Hf Hf O O Hf Hf Hf O Hf Hf O Hf Hf O O O O O Hf O O O Hf Hf O Hf O O O Hf O Hf O O O O O O O O Hf O O O O O O Hf Hf Hf O Hf O O O O O O Ce Ce O O O O O O B O B O B Ce B O O O O Ce", "tags": "1110001011101001010110000001010001111000110010010101001010110110100101012222112221122111111211222121212111221111211122122111122222122121222111221111111111111111111111", "positions_angstrom": [[9.468, 6.276, 11.056], [9.125, 5.272, 9.822], [3.721, 2.722, 10.858], [1.648, 9.165, 5.591], [3.771, 7.743, 5.213], [7.476, 1.032, 5.854], [2.526, 3.802, 10.875], [8.667, 5.42, 8.267], [7.595, 8.392, 11.084], [1.597, 0.964, 12.215], [5.98, 3.99, 10.941], [5.131, 8.196, 6.0], [2.074, 0.525, 15.705], [7.151, 5.95, 8.147], [3.136, 3.356, 7.156], [6.566, 1.939, 13.71], [9.757, 3.975, 6.245], [1.282, 3.267, 11.787], [4.71, 3.02, 7.128], [3.144, 3.867, 16.094], [1.988, 4.212, 9.398], [0.182, 9.459, 6.207], [2.316, 7.725, 5.909], [6.136, 0.165, 7.876], [9.752, 8.157, 5.87], [8.655, 4.036, 7.433], [6.038, 0.501, 6.316], [2.022, 9.411, 10.731], [9.465, 2.635, 5.439], [1.925, 6.122, 12.4], [4.958, 1.707, 6.19], [1.26, 6.576, 5.49], [10.224, 6.617, 6.054], [3.598, 9.077, 10.637], [3.007, 5.184, 11.608], [5.262, 2.724, 10.267], [8.72, 2.84, 15.079], [5.891, 5.716, 7.158], [1.317, 1.88, 8.458], [0.708, 3.971, 6.962], [5.941, 0.028, 9.479], [4.015, 8.12, 13.317], [0.189, 0.71, 8.616], [9.818, 6.382, 7.626], [10.443, 9.475, 12.456], [0.458, 9.828, 7.783], [9.933, 0.17, 5.491], [6.108, 1.351, 10.428], [9.016, 1.282, 6.207], [8.636, 5.81, 12.387], [6.062, 6.858, 5.984], [10.456, 0.384, 10.177], [9.345, 1.273, 7.828], [4.539, 5.926, 8.05], [3.64, 7.621, 9.893], [2.402, 7.455, 7.519], [9.044, 7.777, 10.599], [9.585, 5.311, 5.316], [0.858, 10.286, 11.4], [2.567, 7.518, 12.794], [4.741, 8.423, 7.571], [4.383, 10.114, 9.695], [9.142, 9.55, 13.431], [5.104, 2.772, 8.672], [8.174, 2.053, 13.727], [5.697, 9.625, 5.494], [1.774, 3.389, 8.027], [0.54, 6.194, 11.538], [5.662, 4.224, 6.558], [4.477, 2.795, 18.185], [3.788, 7.325, 8.326], [7.05, 9.49, 10.039], [4.333, 4.484, 23.347], [7.833, 9.736, 23.365], [6.083, 1.819, 22.25], [7.833, 0.704, 21.973], [2.337, 7.155, 20.108], [8.747, 3.017, 12.577], [6.085, 8.442, 23.735], [4.334, 3.231, 21.762], [7.837, 8.485, 21.78], [8.949, 6.91, 17.809], [0.844, 8.796, 17.666], [6.081, 5.631, 23.78], [6.08, 0.385, 23.786], [6.56, 7.16, 11.114], [2.098, 4.258, 19.665], [2.069, 5.487, 15.79], [4.208, 7.743, 19.394], [2.772, 9.123, 16.303], [0.532, 0.469, 19.282], [4.333, 0.703, 21.965], [0.93, 5.778, 19.451], [0.709, 2.468, 19.401], [4.332, 9.738, 23.362], [0.833, 0.705, 21.966], [0.833, 4.485, 23.353], [4.225, 3.977, 19.769], [4.335, 8.483, 21.779], [10.218, 7.667, 16.259], [7.832, 4.483, 23.351], [9.921, 7.433, 19.924], [2.583, 0.388, 23.783], [1.573, 7.576, 15.517], [5.704, 9.475, 19.427], [7.453, 4.172, 17.692], [2.585, 7.074, 22.26], [9.58, 3.192, 23.726], [7.964, 8.614, 19.118], [6.028, 4.191, 14.407], [9.35, 4.648, 17.218], [1.104, 9.223, 19.655], [9.586, 8.444, 23.736], [4.4, 0.662, 19.404], [0.41, 3.996, 15.865], [3.979, 0.236, 17.511], [7.834, 5.959, 21.967], [9.582, 1.822, 22.254], [3.867, 8.119, 17.562], [9.584, 7.075, 22.261], [2.585, 5.632, 23.78], [3.036, 9.6, 19.742], [9.356, 2.159, 20.219], [0.912, 5.933, 17.475], [2.836, 1.847, 20.134], [2.584, 3.192, 23.718], [0.828, 3.232, 21.769], [9.584, 0.387, 23.787], [2.583, 1.821, 22.249], [7.832, 3.232, 21.765], [9.41, 5.936, 15.503], [9.583, 5.632, 23.781], [0.835, 5.956, 21.966], [6.123, 1.749, 20.047], [0.833, 8.482, 21.779], [7.584, 3.182, 19.615], [0.833, 9.738, 23.361], [6.084, 7.074, 22.259], [6.082, 3.19, 23.72], [3.394, 1.892, 16.552], [4.294, 5.684, 18.69], [9.439, 8.839, 14.86], [4.334, 5.957, 21.962], [2.583, 8.444, 23.733], [9.841, 4.565, 19.252], [1.655, 2.271, 17.586], [9.909, 4.406, 13.791], [6.265, 5.504, 12.385], [1.544, 5.363, 13.801], [4.372, 9.092, 12.053], [8.876, 0.599, 13.845], [5.104, 2.326, 15.513], [9.64, 2.578, 17.695], [0.711, 2.408, 13.883], [8.891, 7.61, 18.982], [4.002, 6.129, 15.862], [1.2, 2.18, 12.655], [5.069, 6.898, 13.414], [5.874, 2.816, 14.518], [0.14, 1.718, 16.067], [6.69, 8.535, 19.618], [6.157, 4.4, 20.108], [3.846, 8.964, 14.664], [6.161, 7.322, 20.066], [7.873, 8.998, 12.585], [5.194, 4.736, 16.642]]}, "structure_after_r2SCAN": {"cell_angstrom": [10.5, 10.5, 29.0], "elements": "Si O O O O O Si Si Si O O Si O O O O Si O Si O O Si Si O O O Si O O Si O O Si Si O Si O Si O O Si Si Si O O O O O Si O O O O O O O O O Si O O O Si O Si O Si O O O Si O Hf Hf Hf O O O O O O O O O O O O Hf Hf Hf O O Hf Hf Hf O Hf Hf O Hf Hf O O O O O Hf O O O Hf Hf O Hf O O O Hf O Hf O O O O O O O O Hf O O O O O O Hf Hf Hf O Hf O O O O O O Ce Ce O O O O O O B O B O B Ce B O O O O Ce", "tags": "1110001011101001010110000001010001111000110010010101001010110110100101012222112221122111111211222121212111221111211122122111122222122121222111221111111111111111111111", "positions_angstrom": [[9.413, 6.276, 11.019], [9.115, 5.235, 9.814], [3.639, 2.649, 10.827], [1.648, 9.165, 5.591], [3.771, 7.743, 5.213], [7.476, 1.032, 5.854], [2.453, 3.737, 10.863], [8.667, 5.42, 8.267], [7.462, 8.312, 11.023], [1.546, 0.906, 12.21], [5.855, 3.957, 10.974], [5.131, 8.196, 6.0], [1.638, 0.378, 15.492], [7.151, 5.95, 8.147], [3.136, 3.356, 7.156], [6.197, 1.818, 13.71], [9.757, 3.975, 6.245], [1.166, 3.183, 11.705], [4.71, 3.02, 7.128], [2.706, 3.743, 16.21], [1.968, 4.22, 9.394], [0.182, 9.459, 6.207], [2.316, 7.725, 5.909], [6.136, 0.165, 7.876], [9.752, 8.157, 5.87], [8.655, 4.036, 7.433], [6.038, 0.501, 6.316], [1.922, 9.318, 10.771], [9.465, 2.635, 5.439], [1.8, 6.026, 12.423], [4.958, 1.707, 6.19], [1.26, 6.576, 5.49], [10.224, 6.617, 6.054], [3.513, 9.043, 10.647], [2.902, 5.082, 11.67], [5.191, 2.682, 10.267], [8.341, 2.81, 15.029], [5.891, 5.716, 7.158], [1.317, 1.88, 8.458], [0.708, 3.971, 6.962], [5.85, -0.002, 9.461], [3.9, 8.048, 13.336], [0.189, 0.71, 8.616], [9.818, 6.382, 7.626], [10.27, 9.516, 12.454], [0.458, 9.828, 7.783], [9.933, 0.17, 5.491], [6.029, 1.303, 10.437], [9.016, 1.282, 6.207], [8.565, 5.82, 12.338], [6.062, 6.858, 5.984], [10.424, 0.381, 10.172], [9.345, 1.273, 7.828], [4.539, 5.926, 8.05], [3.612, 7.598, 9.895], [2.402, 7.455, 7.519], [8.937, 7.754, 10.551], [9.585, 5.311, 5.316], [0.773, 10.238, 11.405], [2.477, 7.396, 12.834], [4.741, 8.423, 7.571], [4.284, 10.099, 9.701], [8.921, 9.555, 13.367], [5.104, 2.772, 8.672], [7.792, 2.031, 13.677], [5.697, 9.625, 5.494], [1.774, 3.389, 8.027], [0.476, 6.205, 11.491], [5.662, 4.224, 6.558], [3.953, 2.48, 18.127], [3.788, 7.325, 8.326], [6.921, 9.413, 9.991], [3.7, 4.288, 23.21], [7.2, 9.54, 23.228], [5.45, 1.623, 22.113], [7.2, 0.508, 21.836], [1.712, 6.955, 19.982], [8.288, 3.047, 12.536], [5.452, 8.246, 23.597], [3.701, 3.035, 21.625], [7.204, 8.29, 21.643], [8.376, 6.756, 17.614], [0.272, 8.656, 17.549], [5.448, 5.435, 23.642], [5.447, 0.189, 23.649], [6.456, 7.058, 11.067], [1.447, 4.045, 19.477], [1.676, 5.37, 15.791], [3.583, 7.526, 19.291], [2.34, 8.981, 16.16], [-0.058, 0.284, 19.161], [3.7, 0.507, 21.828], [0.284, 5.584, 19.352], [0.107, 2.263, 19.234], [3.7, 9.542, 23.225], [0.2, 0.509, 21.829], [0.2, 4.289, 23.215], [3.565, 3.725, 19.633], [3.702, 8.287, 21.641], [9.763, 7.516, 16.166], [7.199, 4.288, 23.213], [9.293, 7.253, 19.765], [1.95, 0.192, 23.646], [1.137, 7.422, 15.432], [5.09, 9.268, 19.31], [6.925, 3.929, 17.515], [1.952, 6.878, 22.122], [8.947, 2.996, 23.588], [7.326, 8.393, 18.948], [5.674, 4.089, 14.36], [8.836, 4.426, 17.024], [0.494, 9.034, 19.535], [8.953, 8.248, 23.598], [3.815, 0.457, 19.292], [0.044, 3.861, 15.756], [3.441, 0.017, 17.372], [7.201, 5.763, 21.83], [8.949, 1.626, 22.117], [3.272, 7.885, 17.457], [8.952, 6.879, 22.123], [1.952, 5.436, 23.643], [2.426, 9.403, 19.601], [8.746, 1.98, 20.06], [0.355, 5.812, 17.379], [2.235, 1.672, 20.001], [1.951, 2.996, 23.581], [0.196, 3.036, 21.631], [8.951, 0.191, 23.65], [1.95, 1.625, 22.111], [7.2, 3.036, 21.628], [8.963, 5.773, 15.327], [8.95, 5.436, 23.643], [0.202, 5.761, 21.829], [5.534, 1.528, 19.952], [0.2, 8.286, 21.641], [6.977, 2.99, 19.489], [0.2, 9.543, 23.224], [5.451, 6.878, 22.121], [5.449, 2.994, 23.582], [2.955, 1.719, 16.434], [3.641, 5.455, 18.557], [9.163, 8.848, 14.803], [3.702, 5.761, 21.824], [1.95, 8.248, 23.595], [9.185, 4.419, 19.084], [1.178, 1.997, 17.433], [9.655, 4.321, 13.695], [6.19, 5.456, 12.418], [1.304, 5.24, 13.77], [4.246, 9.044, 12.086], [8.576, 0.604, 13.763], [4.657, 2.258, 15.43], [9.219, 2.421, 17.538], [0.374, 2.31, 13.726], [8.284, 7.424, 18.801], [3.612, 5.963, 15.673], [1.034, 2.107, 12.574], [5.025, 6.896, 13.443], [5.488, 2.727, 14.469], [-0.269, 1.519, 15.89], [6.072, 8.32, 19.48], [5.509, 4.18, 19.9], [3.617, 8.864, 14.683], [5.543, 7.106, 19.93], [7.695, 8.945, 12.515], [4.763, 4.597, 16.597]]}, "run_times": ["melt and quench of 2 cells with the learned potential PET-MAD, 64 runs (166 atoms): 3,548 to 6,232 s each on 4 vCPUs (AMD EPYC, Intel Xeon).", "r²SCAN relaxation, 127 runs (166 atoms): 503 to 9,206 s each on 16 vCPUs (AMD EPYC, Intel Xeon).", "HSE06 single point, 4 runs (166 atoms): 653 to 1,732 s each on 16 vCPUs (AMD EPYC, Intel Xeon)."]}